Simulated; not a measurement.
{"material": "amorphous SiO₂/largely crystalline HfO₂ with an oxide layer of 75% Sn and 25% Lu", "family": "dipole layers between amorphous silica and largely crystalline hafnia", "design": {"dopant": "Lu", "codopant": "Sn", "share": 75}, "added_cations_1e14_per_cm2": {"Lu": 1.81, "Sn": 5.44}, "method": "Learned potentials made this structure. NEP89 quenched the two films, and PET-MAD relaxed them, and then, with every mass set to 25 u, melted the middle of the stack at 5000 K, held it at 3200 K for 4.5 ps, cooled it to 1400 K in 9 ps and then to 100 K, and relaxed it. r²SCAN at 500 eV (PAW, Γ point, dipole correction) then relaxed it for up to 12 steps, towards 0.12 eV/Å. Atoms tagged 0 stayed where the potentials put them, and those tagged 2 moved as one body. The undoped stacks' and crystalline oxides' values were calculated beforehand in the DFT code, with the same PAW files. A threshold shift is the vacuum step of a blank, which is the same stack with a layer of HfO₂, less this stack's.", "check_against_measurements": "This method missed its check: for six elements, differences between mean shifts were 0.32 V off, where 0.25 was allowed and predicting no change gives 0.44. That supports a large change's direction, and not its size. The other quantities are unchecked. No measured shift was compared for Lu. No measured shift was compared for Sn.", "limits": "There is no silicon channel, gate metal or fixed charge, and the layer was put at the interface by hand. The potentials have no explicit long-range electrostatics. PET-MAD's energies favour large dipoles more than r²SCAN's do, so it probably exaggerates differences between layers. The slab's free faces can set its gap. The melt's height is fixed by an assumed volume for each oxide, which the added thickness mostly repeats.", "note": "This is one small glass. Its step scatters from glass to glass by 0.6 to 1.2 V, depending on the layer, so only the mean of many is a prediction. A state's shares are as the DFT code divides it among the atoms, and another division would give other shares.", "zero_of_the_shifts": "The blank only adds HfO₂ to HfO₂, which should shift nothing, yet its vacuum step lies 0.26 ± 0.05 V from that of the stack with no layer, for an unknown cause. So the zero of these shifts is unsure by about that much, and those from the blank were mostly more negative than the measured ones. This layer's mean shift is negative from the blank and positive from the stack with no layer, so the calculation doesn't show which way it moves a threshold.", "threshold_shift_of_all_cells_V": {"mean": -0.09, "standard_error": 0.071, "cells": 122, "mean_from_the_stack_with_no_layer": 0.162}, "r2SCAN": {"vacuum_step_hafnia_less_silica_eV": -1.789, "slab_gap_eV": 3.059, "highest_filled_state_shares": {"O": 0.93, "Si": 0.03, "Hf": 0.0, "Sn": 0.0, "Lu": 0.03}, "lowest_empty_state_shares": {"O": 0.62, "Si": 0.03, "Hf": 0.04, "Sn": 0.31, "Lu": 0.01}, "threshold_shift_V": 0.296, "largest_force_left_eV_per_angstrom": 0.081, "dopants": {"Lu": {"effective_coordination_number": 5.86, "oxygen_bond_angstrom": 2.25, "share_of_its_oxygens_on_Si": 0.15, "share_of_its_oxygens_on_Hf": 0.77}, "Sn": {"effective_coordination_number": 4.94, "oxygen_bond_angstrom": 2.025, "share_of_its_oxygens_on_Si": 0.52, "share_of_its_oxygens_on_Hf": 0.48}}, "Si_O_Si_bridges": 40, "oxygens_on_one_Si": 16, "O_O_bonds": 0}, "HSE06_on_that_structure": {"vacuum_step_hafnia_less_silica_eV": -1.878, "slab_gap_eV": 4.179}, "structure_from_the_learned_potentials": {"cell_angstrom": [10.5, 10.5, 29.0], "elements": "O Si Si O O Si Si O O Si O O Si O O O O O Si O O O O O O O O O Si O O Si O O O Si Si O O O Si O O O Si O O Si O O Si Si Si O Si O O O O Si O O Si Si Si O Si Si O O O O Hf Hf O Hf Hf O O O Hf Hf O O O O O O O O O O Hf O O O Hf Hf Hf O O O O O O Hf O Hf O O O O O O O O O Hf Hf Hf O O O Hf O O O Hf O O Hf Hf Hf O O Hf O O Hf O O Hf O Hf O Sn O O Sn O O O Sn O O Lu O Sn Sn O O Sn O O O O Lu", "tags": "10001011111010010011000010101010111011110000100001011100011010100010011012111211221212221212222112122111222112121122222121111112121121222211112211111111111111111111111", "positions_angstrom": [[10.063, 10.486, 9.907], [2.773, 7.508, 5.981], [5.548, 6.995, 6.785], [3.584, 1.217, 7.726], [2.157, 1.304, 10.047], [3.217, 6.475, 8.491], [10.284, 4.652, 10.396], [3.947, 5.167, 12.883], [4.637, 0.617, 10.18], [4.789, 0.596, 11.811], [8.463, 2.473, 9.015], [2.497, 7.604, 7.581], [1.32, 2.036, 11.223], [8.548, 8.969, 5.823], [0.393, 4.509, 6.56], [8.578, 9.394, 11.895], [6.854, 7.806, 7.297], [10.115, 5.268, 8.923], [3.589, 1.521, 9.325], [1.202, 8.051, 12.158], [9.142, 8.653, 8.394], [6.147, 5.694, 6.024], [2.276, 0.732, 5.594], [8.913, 0.657, 7.36], [0.518, 3.209, 10.447], [10.33, 0.14, 5.216], [0.567, 0.878, 12.125], [8.212, 4.478, 7.267], [8.68, 0.109, 10.796], [4.796, 1.503, 5.444], [8.79, 4.276, 10.971], [2.027, 4.667, 6.514], [2.806, 6.756, 10.062], [8.502, 1.619, 11.461], [3.95, 3.077, 9.591], [0.05, 9.358, 8.814], [5.339, 3.876, 9.513], [2.032, 2.804, 12.496], [3.556, 10.199, 12.39], [5.1, 6.919, 16.305], [6.69, 4.342, 6.724], [7.545, 0.778, 5.1], [4.416, 7.71, 5.829], [2.776, 3.269, 6.104], [8.058, 2.895, 10.537], [5.593, 3.934, 7.866], [2.401, 5.958, 5.546], [9.656, 5.201, 7.375], [9.346, 6.672, 6.764], [5.164, 4.095, 14.835], [8.824, 0.057, 5.828], [5.28, 5.614, 11.992], [1.377, 7.24, 10.789], [0.796, 8.191, 9.612], [1.202, 10.078, 5.921], [2.55, 5.073, 8.002], [4.798, 6.534, 8.145], [0.548, 5.842, 11.152], [5.171, 5.234, 10.409], [6.364, 1.635, 5.857], [6.466, 3.058, 10.337], [6.475, 1.238, 7.439], [6.644, 4.05, 14.096], [3.366, 1.736, 6.211], [7.773, 1.135, 8.422], [0.888, 9.844, 7.512], [4.965, 8.562, 16.356], [8.456, 7.984, 7.089], [6.737, 3.186, 5.612], [5.675, 7.181, 12.22], [7.503, 0.104, 9.641], [1.851, 8.677, 5.328], [4.715, 3.266, 19.792], [4.684, 2.231, 23.474], [9.964, 9.793, 20.224], [8.027, 3.193, 19.821], [1.265, 8.949, 19.674], [2.932, 1.083, 23.898], [0.983, 9.901, 17.869], [9.687, 1.994, 19.638], [2.93, 10.148, 22.371], [6.436, 10.147, 22.369], [8.599, 1.834, 16.926], [4.683, 3.484, 21.893], [6.471, 4.728, 20.257], [6.435, 8.774, 23.839], [9.934, 8.773, 23.851], [8.194, 8.736, 21.888], [0.314, 7.484, 18.431], [2.931, 6.335, 23.9], [6.378, 2.17, 19.615], [4.683, 0.759, 22.084], [9.931, 4.893, 22.375], [8.183, 6.012, 22.08], [6.434, 1.082, 23.898], [1.438, 9.747, 14.621], [8.167, 8.912, 19.676], [4.683, 7.482, 23.471], [3.198, 5.893, 18.549], [1.175, 8.736, 21.888], [8.185, 3.486, 21.891], [0.834, 2.265, 17.512], [7.79, 6.785, 17.052], [5.464, 9.17, 14.851], [1.182, 0.763, 22.082], [2.93, 4.895, 22.378], [4.682, 6.009, 22.085], [9.692, 5.794, 18.53], [2.459, 6.457, 16.579], [6.435, 3.524, 23.846], [9.925, 4.698, 20.179], [8.185, 0.762, 22.079], [9.663, 0.365, 14.403], [8.14, 6.936, 19.458], [1.182, 3.484, 21.895], [2.929, 8.775, 23.839], [6.433, 6.334, 23.898], [8.185, 2.229, 23.473], [6.433, 4.896, 22.375], [6.521, 5.863, 18.464], [4.684, 8.734, 21.888], [2.953, 9.92, 20.254], [8.542, 9.822, 18.026], [3.75, 5.967, 15.021], [10.048, 5.241, 16.5], [3.147, 2.222, 19.529], [8.054, 4.457, 18.264], [8.185, 7.482, 23.471], [5.446, 9.144, 17.767], [9.929, 3.521, 23.849], [9.876, 0.802, 18.051], [4.638, 8.88, 19.623], [1.18, 7.482, 23.472], [3.027, 4.835, 20.247], [9.93, 6.33, 23.9], [9.933, 10.144, 22.373], [9.933, 1.078, 23.9], [1.181, 6.01, 22.084], [8.754, 6.482, 15.458], [1.408, 4.773, 18.227], [0.05, 2.866, 14.79], [1.429, 8.262, 16.602], [2.933, 3.524, 23.85], [1.182, 2.229, 23.477], [2.515, 4.248, 15.078], [8.714, 1.968, 15.027], [3.374, 9.092, 16.26], [6.157, 10.346, 12.248], [6.796, 8.654, 12.921], [3.251, 7.553, 14.116], [7.792, 4.863, 14.862], [2.806, 7.872, 18.824], [3.652, 3.129, 13.641], [6.478, 4.698, 12.625], [2.982, 1.412, 14.633], [1.266, 3.132, 19.674], [8.231, 7.806, 13.958], [1.01, 3.87, 16.37], [1.064, 1.234, 14.021], [10.459, 7.72, 15.366], [4.779, 4.636, 18.139], [3.415, 9.553, 14.211], [5.054, 6.942, 19.373], [7.153, 2.501, 14.035], [6.411, 9.695, 20.242], [4.819, 2.092, 12.434], [10.249, 8.856, 13.403]]}, "structure_after_r2SCAN": {"cell_angstrom": [10.5, 10.5, 29.0], "elements": "O Si Si O O Si Si O O Si O O Si O O O O O Si O O O O O O O O O Si O O Si O O O Si Si O O O Si O O O Si O O Si O O Si Si Si O Si O O O O Si O O Si Si Si O Si Si O O O O Hf Hf O Hf Hf O O O Hf Hf O O O O O O O O O O Hf O O O Hf Hf Hf O O O O O O Hf O Hf O O O O O O O O O Hf Hf Hf O O O Hf O O O Hf O O Hf Hf Hf O O Hf O O Hf O O Hf O Hf O Sn O O Sn O O O Sn O O Lu O Sn Sn O O Sn O O O O Lu", "tags": "10001011111010010011000010101010111011110000100001011100011010100010011012111211221212221212222112122111222112121122222121111112121121222211112211111111111111111111111", "positions_angstrom": [[10.133, 10.516, 9.894], [2.773, 7.508, 5.981], [5.548, 6.995, 6.785], [3.584, 1.217, 7.726], [2.227, 1.306, 10.051], [3.217, 6.475, 8.491], [10.353, 4.665, 10.391], [4.27, 5.128, 12.762], [4.752, 0.661, 10.055], [4.978, 0.585, 11.662], [8.524, 2.461, 8.988], [2.497, 7.604, 7.581], [1.45, 2.056, 11.25], [8.548, 8.969, 5.823], [0.393, 4.509, 6.56], [8.749, 9.494, 11.918], [6.854, 7.806, 7.297], [10.115, 5.268, 8.923], [3.635, 1.56, 9.303], [1.358, 8.085, 12.132], [9.142, 8.653, 8.394], [6.147, 5.694, 6.024], [2.276, 0.732, 5.594], [8.913, 0.657, 7.36], [0.632, 3.249, 10.52], [10.33, 0.14, 5.216], [0.7, 0.92, 12.199], [8.212, 4.478, 7.267], [8.759, 0.165, 10.777], [4.796, 1.503, 5.444], [8.862, 4.277, 10.94], [2.027, 4.667, 6.514], [2.84, 6.743, 10.06], [8.585, 1.658, 11.445], [3.989, 3.116, 9.626], [0.05, 9.358, 8.814], [5.408, 3.864, 9.494], [2.296, 2.768, 12.47], [3.663, 10.316, 12.254], [5.522, 6.972, 16.018], [6.69, 4.342, 6.724], [7.545, 0.778, 5.1], [4.416, 7.71, 5.829], [2.776, 3.269, 6.104], [8.124, 2.908, 10.5], [5.593, 3.934, 7.866], [2.401, 5.958, 5.546], [9.656, 5.201, 7.375], [9.346, 6.672, 6.764], [5.514, 4.088, 14.739], [8.824, 0.057, 5.828], [5.631, 5.553, 11.92], [1.428, 7.253, 10.772], [0.794, 8.183, 9.611], [1.202, 10.078, 5.921], [2.55, 5.073, 8.002], [4.798, 6.534, 8.145], [0.58, 5.876, 11.156], [5.42, 5.255, 10.343], [6.364, 1.635, 5.857], [6.53, 3.006, 10.276], [6.475, 1.238, 7.439], [6.986, 3.959, 14.028], [3.366, 1.736, 6.211], [7.773, 1.135, 8.422], [0.888, 9.844, 7.512], [5.434, 8.612, 16.099], [8.456, 7.984, 7.089], [6.737, 3.186, 5.612], [6.054, 7.079, 12.24], [7.562, 0.109, 9.65], [1.851, 8.677, 5.328], [5.338, 3.317, 19.492], [5.321, 2.301, 23.166], [10.583, 9.901, 19.898], [8.659, 3.215, 19.484], [1.908, 9.02, 19.403], [3.57, 1.153, 23.59], [1.595, 9.962, 17.617], [10.368, 2.058, 19.465], [3.568, 10.219, 22.063], [7.074, 10.217, 22.061], [9.085, 2.056, 17.059], [5.321, 3.554, 21.584], [7.091, 4.769, 19.962], [7.073, 8.844, 23.531], [10.571, 8.843, 23.542], [8.832, 8.806, 21.58], [0.91, 7.56, 18.181], [3.569, 6.405, 23.592], [6.994, 2.22, 19.339], [5.321, 0.83, 21.775], [10.568, 4.963, 22.067], [8.82, 6.082, 21.772], [7.072, 1.152, 23.589], [1.782, 9.775, 14.54], [8.783, 8.981, 19.374], [5.32, 7.552, 23.163], [3.798, 5.943, 18.256], [1.813, 8.806, 21.58], [8.823, 3.556, 21.582], [1.396, 2.264, 17.216], [8.214, 6.856, 16.742], [5.91, 9.222, 14.599], [1.82, 0.833, 21.774], [3.567, 4.965, 22.07], [5.319, 6.079, 21.776], [10.27, 5.883, 18.301], [2.916, 6.547, 16.344], [7.072, 3.594, 23.537], [10.563, 4.774, 19.899], [8.823, 0.833, 21.771], [10.041, 0.489, 14.666], [8.747, 7.015, 19.155], [1.82, 3.554, 21.587], [3.566, 8.845, 23.531], [7.071, 6.404, 23.59], [8.823, 2.3, 23.165], [7.071, 4.966, 22.066], [7.092, 5.898, 18.192], [5.322, 8.804, 21.58], [3.582, 10.009, 19.949], [9.15, 9.876, 17.713], [4.147, 6.039, 14.765], [10.56, 5.328, 16.292], [3.768, 2.279, 19.25], [8.668, 4.557, 17.999], [8.822, 7.552, 23.162], [5.986, 9.213, 17.467], [10.566, 3.592, 23.541], [10.497, 0.831, 17.887], [5.252, 8.943, 19.343], [1.817, 7.553, 23.164], [3.649, 4.897, 19.948], [10.568, 6.4, 23.592], [10.571, 10.214, 22.065], [10.57, 1.149, 23.592], [1.818, 6.08, 21.776], [9.187, 6.449, 15.198], [2.02, 4.794, 17.955], [0.377, 3.007, 14.668], [1.844, 8.312, 16.336], [3.57, 3.594, 23.542], [1.82, 2.299, 23.169], [2.913, 4.315, 14.878], [9.066, 2.157, 15.14], [3.853, 9.154, 16.041], [6.251, 10.174, 12.008], [7.052, 8.656, 12.879], [3.63, 7.636, 13.877], [8.224, 4.728, 14.734], [3.42, 7.88, 18.664], [3.986, 3.118, 13.532], [6.782, 4.564, 12.54], [3.318, 1.439, 14.579], [1.893, 3.176, 19.416], [8.557, 7.786, 13.809], [1.472, 3.938, 16.172], [1.376, 1.295, 14.051], [10.815, 7.763, 15.183], [5.378, 4.687, 17.845], [3.739, 9.626, 14.047], [5.683, 7.012, 19.081], [7.457, 2.391, 14.097], [7.037, 9.76, 19.929], [5.138, 2.038, 12.37], [10.481, 9.024, 13.348]]}, "run_times": ["melt and quench of 2 cells with the learned potential PET-MAD, 64 runs (167 atoms): 2,305 to 6,877 s each on 4 vCPUs (AMD EPYC, Intel Xeon).", "r²SCAN relaxation, 128 runs (167 atoms): 154 to 1,148 s each on 16 vCPUs (AMD EPYC, Intel Xeon).", "HSE06 single point, 4 runs (167 atoms): 559 to 958 s each on 16 vCPUs (AMD EPYC, Intel Xeon)."]}